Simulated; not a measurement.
{"subject": "A step of wet etching: the Si–Si bond of SiF₃–SiH(SiH₃)₂, attacked in water by HF₂⁻, with 3 further water molecules", "context": "The cluster is a free molecule that stands for one site of silicon, with no lattice to hold it. The etchant is met in buffered and dilute HF. Clusters and etchants are crossed systematically, so this needn't be a workable etch, and one step's rate isn't a film's etch rate.", "cluster_smiles": "F[Si:1](F)(F)[SiH:2]([SiH3])[SiH3]", "etchant_smiles": "[F-:3].F", "numbered_atoms": "1 is the centre, 2 leaves it, and 3 or an atom like it attacks. Protons on N, O, S and halogens are free to move, so the names are of the starting forms.", "total_charge": -1, "method": {"search": "A learned potential (OrbMol-v2), with a correction for the solvent that we fitted to DFT, searched at random for the complexes, intermediates and saddles, with protons passing directly or by way of the other molecules. It kept only paths on which the named etchant breaks the named bond, though a water may bind the centre too, and which leave the cluster's other bonds whole. So an attack by another of the molecules, on another bond or on a capping group may be faster. Most of that search ran on a quicker network that we taught to copy the potential, which then refined the lowest. All structures are closed shells, so no path by way of radicals, or of the solid's own electrons and holes, was searched.", "structures_and_vibrations": "B3LYP-D4 in PySCF, in a C-PCM continuum of water with SMD's radii (but at least 2 Å for metals), then converged the lowest candidates, followed each saddle downhill to both its ends by relaxations in short steps, and gave the vibrations, by differences of its forces. Its basis is def2-SVP on H to F, and def2-TZVP on heavier atoms without the main groups' f functions, with diffuse functions on N, chalcogens and halogens. Every structure, vibration and energy here is from DFT or beyond. ", "energies": "Final energies are single points by PySCF, in the def2-TZVPD basis with density fitting, in SMD's continuum of water at 25 °C, with SMD18's radii for Br and I and at least 2 Å for each metal. Elements past Kr have def2's scalar-relativistic core potentials, and there is no other relativity, no spin–orbit coupling and no counterpoise correction. The second continuum is C-PCM, with 1.2 times the van der Waals radii (1.32 Å for H, and at least 2.4 Å for metals) and no surface tensions. The values in a vacuum are on the same structures. There most ions with two or more negative charges don't bind their last electrons, which only the basis holds in. CCSD(T) is a composite estimate of its basis limit in a vacuum, with ωB97M-V's solvation energy added: Hartree–Fock in quadruple zeta, MP2's correlation extrapolated from triple and quadruple zeta (both by PySCF), and Psi4's DLPNO-CCSD(T) less its local MP2 in triple zeta, with its normal cut-offs, but for a tight one on pairs and looser ones on triples. The bases are jun-cc-pV(n+d)Z for H, B to F and Al to Cl, cc-pwCVnZ for the d block, and aug-cc-pwCVnZ less its highest diffuse shell for the heavier p block, with core potentials from Cu on. The d block's outer cores and the heavier p block's d shells are correlated, and other cores are frozen. On 14 small reactions of ours, the local approximation was 0.014 eV (0.6% of their mean size) from canonical CCSD(T) on average, and at most 0.04 eV (3%), and bound every complex a little too weakly.", "charges_and_bond_orders": "Charges, Wiberg's bond orders (both in intrinsic atomic orbitals) and frontier levels are ωB97M-V's in SMD. Atoms are numbered by their lines in that point's own structure, and angles are in degrees.", "free_energies": "A free energy adds to each method's energy the zero-point and thermal terms of a rigid rotor and harmonic oscillator, with Grimme's free-rotor entropy for soft modes, at 1 mol/L. Each state is the lowest arrangement that was found for it, with no symmetry number or entropy of conformers, so values are for one bond. Changes of conformer and of hydrogen bonds, the moves of protons away from an intermediate's centre or within the reactants' and products' complexes, and a metal's uptake of water are all taken to be fast.", "barriers_and_rates": "The barrier is the largest rise in free energy along the path, from the separate reactants, their complex, or any intermediate that is reached before that rise's top. B3LYP-D4, with estimated thermal terms, judges which minima off the path are so reached. But where such a minimum seemed deep enough to raise the barrier, and its way in lay within about 30 kJ/mol of that top, ωB97M-V at 25 °C settles it for all methods. Every method's barrier is along the path that is lowest by ωB97M-V, which needn't be its own lowest. Rates are Eyring's, with no tunnelling or recrossing. The continuum is that of pure water at 25 °C at every temperature, which is a rough stand-in for a hot or concentrated bath, and its own entropy is counted in the energy. Bringing molecules together costs a gas's entropy here, so a barrier from the separate reactants probably grows too fast with temperature, by roughly 15 kJ/mol in 100 K, and these rates give no reliable activation energy."}, "known_errors": "These calculations missed their check against measurements, in every method. On 31 measured rates of molecules in water, ωB97M-V's barriers are 13 kJ/mol (17%) off on average, which is over a hundredfold in rate. It orders 49 of 53 clearly different pairs of molecules' rates rightly, but its differences are about as far off as the measured ones are large. Against 19 etch rates of Si, Ge and their compounds, each taken as one site's barrier, it's 27 kJ/mol (30%) off, and orders only 16 of 21 clear pairs rightly, so it doesn't predict selectivities. Its 22 activation energies are 30 kJ/mol (51%) too low on average. No molecule tested an oxidation, fluoride's attack on Si, or any bond of Si or Ge but Si–O, and nothing tested HfO₂, ZrO₂, a low-k film or any III–V compound but AlN. For Si–Si and Si–H bonds, ωB97M-V's barriers are 4 kJ/mol (5%) off on average against five etch rates of silicon, in baths with no oxidant. In our own tests, three new searches in place of the one, with an earlier and less thorough way of following them up, moved 102 barriers by 4 kJ/mol (6%) on average, 13 of them by over 10, and by at most 26. Converging and vibrating the structures again in a triple-zeta basis on every atom moved 21 smaller cases' barriers by 1.2 kJ/mol (1.4%) on average, and by at most 4. The forces leave out the grid's response. Adding it, on a finer grid, moved 34 structures' free energies by 0.3 kJ/mol on average (0.4% of a typical barrier), and by at most 3.", "separate_reactants": {"about": "The zero of every level is the cluster alone at 1 mol/L, and the etchant together with its waters at 1 mol/L, each in the continuum. The etchant's waters are arranged as in a further search, for forms with fewer hydrogen bonds, whose softer vibrations lower the free energy. ", "cluster": {"centre": "Si2", "centre's_charge": 1.71, "centre's_neighbours": [{"atoms": "Si2–Si5", "group": "SiH(Si)(Si), which leaves", "length_ang": 2.321, "bond_order": 0.93, "charge": -0.08}, {"atoms": "Si2–F1", "group": "F", "length_ang": 1.605, "bond_order": 0.64, "charge": -0.58, "hydrogen_bonds_accepted": 0, "angle_from_the_leaving_atom": 113}, {"atoms": "Si2–F3", "group": "F", "length_ang": 1.605, "bond_order": 0.65, "charge": -0.57, "hydrogen_bonds_accepted": 0, "angle_from_the_leaving_atom": 114}, {"atoms": "Si2–F4", "group": "F", "length_ang": 1.605, "bond_order": 0.65, "charge": -0.57, "hydrogen_bonds_accepted": 0, "angle_from_the_leaving_atom": 114}], "highest_filled_eV": -10.146, "lowest_empty_eV": 0.851}, "etchant_with_its_waters": {"molecules": "HF₂⁻ + 3 H₂O", "highest_filled_eV": -11.33, "imaginary_modes_counted_as_real_per_cm": ["52i"]}}, "mechanism": "associative: the centre takes a new group, and the bond breaks afterwards", "lowest_path_found": [{"point": "the reactants' complex", "molecules": "Si₄H₇F₃ + HF₂⁻ + 3 H₂O", "free_energy_at_25_C_kJ_per_mol": {"ωB97M-V": 30.3, "PBE0-D3(BJ)": 37.7, "r²SCAN-D4": 26.4, "LC-ωPBE-D3(BJ)": 39.8, "ωB97M-V in C-PCM": 31.7}, "energy_without_thermal_terms_by_ωB97M-V_kJ_per_mol": -39.1, "centre": "Si2", "centre's_charge": 1.68, "centre's_neighbours": [{"atoms": "Si2–Si5", "group": "SiH(Si)(Si), which leaves", "length_ang": 2.32, "bond_order": 0.93, "charge": -0.05}, {"atoms": "Si2–F1", "group": "F", "length_ang": 1.625, "bond_order": 0.61, "charge": -0.59, "hydrogen_bonds_accepted": 0, "angle_from_the_leaving_atom": 108}, {"atoms": "Si2–F3", "group": "F", "length_ang": 1.613, "bond_order": 0.63, "charge": -0.57, "hydrogen_bonds_accepted": 0, "angle_from_the_leaving_atom": 118}, {"atoms": "Si2–F4", "group": "F", "length_ang": 1.606, "bond_order": 0.64, "charge": -0.57, "hydrogen_bonds_accepted": 0, "angle_from_the_leaving_atom": 120}]}, {"point": "saddle 1", "what": "Between the two ends of its descents, Si2–F9 forms and H20 moves from F9 to F8.", "unstable_mode_per_cm": "134i", "that_mode_mostly_changes": ["Si2–F9"], "free_energy_at_25_C_kJ_per_mol": {"ωB97M-V": 30.0, "PBE0-D3(BJ)": 38.4, "r²SCAN-D4": 27.0, "LC-ωPBE-D3(BJ)": 39.5, "ωB97M-V in C-PCM": 30.5}, "energy_without_thermal_terms_by_ωB97M-V_kJ_per_mol": -38.7, "note": "By ωB97M-V, with the thermal terms, it lies under a neighbouring minimum, and so is no barrier from that side.", "centre": "Si2", "centre's_charge": 1.68, "centre's_neighbours": [{"atoms": "Si2–Si5", "group": "SiH(Si)(Si), which leaves", "length_ang": 2.32, "bond_order": 0.92, "charge": -0.05}, {"atoms": "Si2–F1", "group": "F", "length_ang": 1.636, "bond_order": 0.59, "charge": -0.6, "hydrogen_bonds_accepted": 0, "angle_from_the_leaving_atom": 105}, {"atoms": "Si2–F3", "group": "F", "length_ang": 1.61, "bond_order": 0.64, "charge": -0.58, "hydrogen_bonds_accepted": 0, "angle_from_the_leaving_atom": 120}, {"atoms": "Si2–F4", "group": "F", "length_ang": 1.611, "bond_order": 0.63, "charge": -0.58, "hydrogen_bonds_accepted": 0, "angle_from_the_leaving_atom": 120}, {"atoms": "Si2–F9", "group": "F", "length_ang": 2.335, "bond_order": 0.16, "charge": -0.6, "hydrogen_bonds_accepted": 1, "angle_from_the_leaving_atom": 76}], "other_changing_bonds": [{"atoms": "F8–H20", "length_ang": 1.108, "bond_order": 0.44}, {"atoms": "F9–H20", "length_ang": 1.177, "bond_order": 0.37}]}, {"point": "intermediate 1", "what": "an adduct", "molecules": "Si₄H₇F₄⁻ + HF + 3 H₂O", "free_energy_at_25_C_kJ_per_mol": {"ωB97M-V": -13.9, "PBE0-D3(BJ)": -11.7, "r²SCAN-D4": -20.2, "LC-ωPBE-D3(BJ)": -9.9, "ωB97M-V in C-PCM": -12.7}, "energy_without_thermal_terms_by_ωB97M-V_kJ_per_mol": -88.3, "centre": "Si2", "centre's_charge": 1.72, "centre's_neighbours": [{"atoms": "Si2–Si5", "group": "SiH(Si)(Si), which leaves", "length_ang": 2.341, "bond_order": 0.87, "charge": -0.1}, {"atoms": "Si2–F1", "group": "F", "length_ang": 1.643, "bond_order": 0.6, "charge": -0.6, "hydrogen_bonds_accepted": 0, "angle_from_the_leaving_atom": 124}, {"atoms": "Si2–F3", "group": "F", "length_ang": 1.643, "bond_order": 0.6, "charge": -0.6, "hydrogen_bonds_accepted": 0, "angle_from_the_leaving_atom": 123}, {"atoms": "Si2–F4", "group": "F", "length_ang": 1.71, "bond_order": 0.5, "charge": -0.65, "hydrogen_bonds_accepted": 0, "angle_from_the_leaving_atom": 90}, {"atoms": "Si2–F8", "group": "F", "length_ang": 1.744, "bond_order": 0.46, "charge": -0.62, "hydrogen_bonds_accepted": 1, "angle_from_the_leaving_atom": 92}]}, {"point": "saddle 2", "what": "Between the two ends of its descents, Si2–F9 forms and H23 moves from F9 to O11.", "unstable_mode_per_cm": "126i", "that_mode_mostly_changes": ["Si2–F9", "O11–H23", "F9–H23"], "free_energy_at_25_C_kJ_per_mol": {"ωB97M-V": 10.4, "PBE0-D3(BJ)": 20.9, "r²SCAN-D4": 4.2, "LC-ωPBE-D3(BJ)": 23.2, "ωB97M-V in C-PCM": 12.4}, "energy_without_thermal_terms_by_ωB97M-V_kJ_per_mol": -69.8, "centre": "Si2", "centre's_charge": 1.71, "centre's_neighbours": [{"atoms": "Si2–Si5", "group": "SiH(Si)(Si), which leaves", "length_ang": 2.366, "bond_order": 0.84, "charge": -0.08}, {"atoms": "Si2–F1", "group": "F", "length_ang": 1.694, "bond_order": 0.51, "charge": -0.64, "hydrogen_bonds_accepted": 0, "angle_from_the_leaving_atom": 92}, {"atoms": "Si2–F3", "group": "F", "length_ang": 1.657, "bond_order": 0.56, "charge": -0.62, "hydrogen_bonds_accepted": 0, "angle_from_the_leaving_atom": 104}, {"atoms": "Si2–F4", "group": "F", "length_ang": 1.683, "bond_order": 0.54, "charge": -0.59, "hydrogen_bonds_accepted": 1, "angle_from_the_leaving_atom": 158}, {"atoms": "Si2–F8", "group": "F", "length_ang": 1.732, "bond_order": 0.47, "charge": -0.61, "hydrogen_bonds_accepted": 1, "angle_from_the_leaving_atom": 89}, {"atoms": "Si2–F9", "group": "FH", "length_ang": 2.402, "bond_order": 0.14, "charge": -0.57, "hydrogen_bonds_accepted": 0, "angle_from_the_leaving_atom": 79}], "other_changing_bonds": [{"atoms": "F9–H23", "length_ang": 1.098, "bond_order": 0.45}, {"atoms": "O11–H23", "length_ang": 1.261, "bond_order": 0.38}]}, {"point": "intermediate 2", "what": "an adduct", "molecules": "Si₄H₇F₅²⁻ + H₃O⁺ + 2 H₂O", "free_energy_at_25_C_kJ_per_mol": {"ωB97M-V": -5.6, "PBE0-D3(BJ)": 4.7, "r²SCAN-D4": -14.1, "LC-ωPBE-D3(BJ)": 7.8, "ωB97M-V in C-PCM": 3.7}, "energy_without_thermal_terms_by_ωB97M-V_kJ_per_mol": -97.8, "centre": "Si2", "centre's_charge": 1.74, "centre's_neighbours": [{"atoms": "Si2–Si5", "group": "SiH(Si)(Si), which leaves", "length_ang": 2.404, "bond_order": 0.76, "charge": -0.12}, {"atoms": "Si2–F1", "group": "F", "length_ang": 1.709, "bond_order": 0.49, "charge": -0.65, "hydrogen_bonds_accepted": 0, "angle_from_the_leaving_atom": 93}, {"atoms": "Si2–F3", "group": "F", "length_ang": 1.708, "bond_order": 0.5, "charge": -0.65, "hydrogen_bonds_accepted": 0, "angle_from_the_leaving_atom": 93}, {"atoms": "Si2–F4", "group": "F", "length_ang": 1.731, "bond_order": 0.48, "charge": -0.61, "hydrogen_bonds_accepted": 1, "angle_from_the_leaving_atom": 176}, {"atoms": "Si2–F8", "group": "F", "length_ang": 1.752, "bond_order": 0.45, "charge": -0.62, "hydrogen_bonds_accepted": 1, "angle_from_the_leaving_atom": 90}, {"atoms": "Si2–F9", "group": "F", "length_ang": 1.781, "bond_order": 0.42, "charge": -0.6, "hydrogen_bonds_accepted": 1, "angle_from_the_leaving_atom": 90}]}, {"point": "saddle 3", "what": "Between the two ends of its descents, Si2–Si5 breaks, H21 moves from O10 to Si5 and H22 moves from O11 to O10.", "unstable_mode_per_cm": "39i", "that_mode_mostly_changes": ["Si2–Si5"], "free_energy_at_25_C_kJ_per_mol": {"ωB97M-V": 30.5, "PBE0-D3(BJ)": 38.3, "r²SCAN-D4": 19.4, "LC-ωPBE-D3(BJ)": 58.2, "ωB97M-V in C-PCM": 39.9}, "energy_without_thermal_terms_by_ωB97M-V_kJ_per_mol": -52.7, "centre": "Si2", "centre's_charge": 2.04, "centre's_neighbours": [{"atoms": "Si2–Si5", "group": "SiH(Si)(Si), which leaves", "length_ang": 3.347, "bond_order": 0.14, "charge": -0.41}, {"atoms": "Si2–F1", "group": "F", "length_ang": 1.676, "bond_order": 0.54, "charge": -0.61, "hydrogen_bonds_accepted": 1, "angle_from_the_leaving_atom": 91}, {"atoms": "Si2–F3", "group": "F", "length_ang": 1.679, "bond_order": 0.53, "charge": -0.59, "hydrogen_bonds_accepted": 1, "angle_from_the_leaving_atom": 79}, {"atoms": "Si2–F4", "group": "F", "length_ang": 1.633, "bond_order": 0.58, "charge": -0.61, "hydrogen_bonds_accepted": 0, "angle_from_the_leaving_atom": 172}, {"atoms": "Si2–F8", "group": "F", "length_ang": 1.658, "bond_order": 0.56, "charge": -0.62, "hydrogen_bonds_accepted": 0, "angle_from_the_leaving_atom": 74}, {"atoms": "Si2–F9", "group": "F", "length_ang": 1.658, "bond_order": 0.56, "charge": -0.62, "hydrogen_bonds_accepted": 0, "angle_from_the_leaving_atom": 82}], "other_changing_bonds": [{"atoms": "O10–H22", "length_ang": 1.431, "bond_order": 0.25}, {"atoms": "O11–H22", "length_ang": 1.066, "bond_order": 0.58}]}, {"point": "the products' complex", "molecules": "SiH₂OF₅⁻ + Si₃H₈ + 2 H₂O", "free_energy_at_25_C_kJ_per_mol": {"ωB97M-V": -137.6, "PBE0-D3(BJ)": -102.8, "r²SCAN-D4": -132.8, "LC-ωPBE-D3(BJ)": -115.0, "ωB97M-V in C-PCM": -134.4}, "energy_without_thermal_terms_by_ωB97M-V_kJ_per_mol": -225.9, "centre": "Si2", "centre's_charge": 2.01, "centre's_neighbours": [{"atoms": "Si2–Si5", "group": "SiH₂(Si)(Si), which leaves", "length_ang": 4.725, "bond_order": 0, "charge": 0.2}, {"atoms": "Si2–F1", "group": "F", "length_ang": 1.706, "bond_order": 0.49, "charge": -0.62, "hydrogen_bonds_accepted": 1}, {"atoms": "Si2–F3", "group": "F", "length_ang": 1.686, "bond_order": 0.52, "charge": -0.65, "hydrogen_bonds_accepted": 0}, {"atoms": "Si2–F4", "group": "F", "length_ang": 1.676, "bond_order": 0.54, "charge": -0.64, "hydrogen_bonds_accepted": 0}, {"atoms": "Si2–F8", "group": "F", "length_ang": 1.686, "bond_order": 0.52, "charge": -0.65, "hydrogen_bonds_accepted": 0}, {"atoms": "Si2–F9", "group": "F", "length_ang": 1.693, "bond_order": 0.51, "charge": -0.61, "hydrogen_bonds_accepted": 0}, {"atoms": "Si2–O10", "group": "OH₂", "length_ang": 1.92, "bond_order": 0.38, "charge": -0.7, "hydrogen_bonds_accepted": 0}]}], "barrier": {"at_25_C_kJ_per_mol": {"ωB97M-V": 44.5, "PBE0-D3(BJ)": 50.0, "r²SCAN-D4": 39.6, "LC-ωPBE-D3(BJ)": 68.0, "ωB97M-V in C-PCM": 52.5}, "range_over_the_methods_kJ_per_mol": 28.4, "that_range_as_percent_of_ωB97M-V's_barrier": 64, "by_ωB97M-V_it_runs": "from intermediate 1 to saddle 3", "its_parts_by_ωB97M-V_kJ_per_mol": {"energy_in_a_vacuum": 101.2, "the_continuum": -65.6, "zero_point_energy": 1.2, "thermal_enthalpy": -5.0, "minus_T_times_entropy": 12.7}, "the_same_rise_by_the_structures'_B3LYP-D4_kJ_per_mol": 67.6}, "rates": [{"celsius": 25, "barrier_by_ωB97M-V_kJ_per_mol": 44.5, "log10_of_the_rate_per_second_with_1_mol_per_L_of_etchant": {"ωB97M-V": 5.0, "PBE0-D3(BJ)": 4.0, "r²SCAN-D4": 5.9, "LC-ωPBE-D3(BJ)": 0.9, "ωB97M-V in C-PCM": 3.6}, "log10_of_the_dilute_rate_constant_from_the_separate_reactants_by_ωB97M-V_L_per_mol_s": 7.4}, {"celsius": 80, "barrier_by_ωB97M-V_kJ_per_mol": 46.4, "log10_of_the_rate_per_second_with_1_mol_per_L_of_etchant": {"ωB97M-V": 6.0, "PBE0-D3(BJ)": 5.2, "r²SCAN-D4": 6.7, "LC-ωPBE-D3(BJ)": 2.3, "ωB97M-V in C-PCM": 4.8}}], "net_reaction": {"about": "That bond's reaction with the neutral reagent, between separate molecules in the continuum with no explicit water, each at 1 mol/L but for water, which is pure. Against eight measured equilibria, ωB97M-V's net reactions are 28 kJ/mol (109%) too favourable for the four in which HF replaces a borate's OH, and 6 (47%) off on average for the rest. Against the NBS tables (Wagman et al., J. Phys. Chem. Ref. Data 11, Suppl. 2, 1982), ωB97M-V in SMD hydrates a lone HF 14 kJ/mol (43%) too weakly, and a water 4 kJ/mol (16%) too strongly, which by itself makes the side with HF too high.", "smiles": "F + F[Si](F)(F)[SiH]([SiH3])[SiH3] >> F[Si](F)(F)F + [SiH3][SiH2][SiH3]", "free_energy_at_25_C_kJ_per_mol": {"ωB97M-V": -123.1, "PBE0-D3(BJ)": -105.1, "r²SCAN-D4": -124.6, "LC-ωPBE-D3(BJ)": -107.3, "CCSD(T)": -126.7, "ωB97M-V in C-PCM": -125.6}, "energy_without_thermal_terms_by_ωB97M-V_kJ_per_mol": -112.0}, "other_saddles_or_held_points": {"about": "These are the structures' own B3LYP-D4 energies, with no thermal terms, above the reactants' complex. None is on the paths above.", "list": [{"between": ["intermediate 1", "an adduct"], "is_a_saddle": true, "energy_kJ_per_mol": -16.4, "changing_bonds_ang": ["Si–O 2.61"]}, {"between": ["the products' complex", "an intermediate with the bond broken and a new group on the centre"], "is_a_saddle": true, "energy_kJ_per_mol": 20.6, "changing_bonds_ang": ["Si–H 2.87"]}, {"between": ["the products' complex", "an intermediate with the bond broken and a new group on the centre"], "is_a_saddle": true, "energy_kJ_per_mol": 25.2, "changing_bonds_ang": ["Si–H 1.95", "O–H 1.14"]}, {"between": ["the products' complex", "an adduct"], "is_a_saddle": true, "energy_kJ_per_mol": 37.3, "changing_bonds_ang": ["Si–Si 3.62", "F–H 1.06", "O–H 1.32"]}, {"between": ["an intermediate with the bond broken and a new group on the centre", "an adduct"], "is_a_saddle": true, "energy_kJ_per_mol": 44.4, "changing_bonds_ang": ["Si–Si 3.35"]}]}, "starts_in_the_search": 7651, "series": ["SiF₃ bound to a larger piece of Si or SiGe, in which what changes is the group that leaves", "SiF₃–SiH(SiH₃)₂ with each etchant"], "structures_ang": {"the separate cluster": ["F -1.877 -1.024 -1.741", "Si -0.274 -1.018 -1.811", "F 0.135 -2.561 -1.978", "F 0.072 -0.350 -3.229", "Si 0.701 0.040 0.011", "Si 0.075 -1.179 1.920", "Si -0.079 2.257 0.021", "H 2.165 -0.032 -0.237", "H 0.531 -2.586 1.795", "H -1.403 -1.144 2.047", "H 0.693 -0.558 3.118", "H 0.526 2.979 1.167", "H -1.556 2.243 0.164", "H 0.292 2.932 -1.248"], "the reactants' complex": ["F 2.804 -1.159 0.773", "Si 1.463 -0.482 0.153", "F 0.766 -1.776 -0.511", "F 0.654 -0.144 1.499", "Si 2.125 1.242 -1.251", "Si 1.755 0.555 -3.464", "Si 0.958 3.198 -0.690", "F -2.568 -0.126 0.230", "F -0.629 0.537 -0.778", "O -1.264 -2.388 3.305", "O -1.858 -2.709 0.636", "O -2.419 0.181 2.972", "H 3.590 1.407 -1.034", "H 2.369 -0.778 -3.703", "H 0.300 0.476 -3.743", "H 2.373 1.537 -4.392", "H 0.460 3.130 0.706", "H 1.873 4.366 -0.805", "H -0.181 3.405 -1.616", "H -1.585 0.227 -0.284", "H -1.466 -2.599 2.359", "H -1.801 -3.008 3.820", "H -2.186 -1.798 0.458", "H -1.012 -2.749 0.162", "H -2.500 0.143 1.996", "H -2.024 -0.688 3.201"], "saddle 1": ["F 2.632 -0.552 1.535", "Si 1.380 -0.035 0.619", "F 0.677 -1.455 0.330", "F 0.540 0.729 1.763", "Si 2.349 1.170 -1.110", "Si 1.429 0.472 -3.151", "Si 1.961 3.445 -0.690", "F -2.466 -0.236 -0.165", "F -0.436 0.691 -0.657", "O -1.309 -2.609 2.823", "O -2.175 -2.926 0.217", "O -2.676 -0.137 2.631", "H 3.816 0.912 -1.064", "H 0.956 -0.933 -3.062", "H 0.295 1.348 -3.536", "H 2.462 0.549 -4.219", "H 0.509 3.739 -0.773", "H 2.452 3.813 0.664", "H 2.679 4.273 -1.695", "H -1.483 0.213 -0.409", "H -1.617 -2.836 1.912", "H -1.738 -3.256 3.402", "H -2.328 -1.976 0.016", "H -3.047 -3.341 0.141", "H -2.659 -0.087 1.655", "H -2.203 -0.977 2.820"], "intermediate 1": ["F 3.001 -0.058 0.463", "Si 2.152 0.680 -0.734", "F 3.050 1.773 -1.571", "F 2.611 -0.547 -1.834", "Si -0.099 0.243 -1.206", "Si -0.438 -2.072 -1.346", "Si -0.559 1.157 -3.318", "F 1.730 1.948 0.386", "F -1.813 1.676 2.636", "O 0.551 1.302 2.731", "O -2.290 -1.009 2.113", "O 0.404 -1.380 2.582", "H -1.039 0.842 -0.221", "H -1.886 -2.413 -1.281", "H 0.102 -2.594 -2.629", "H 0.247 -2.786 -0.234", "H -0.396 2.636 -3.313", "H 0.380 0.592 -4.323", "H -1.947 0.851 -3.761", "H -0.778 1.551 2.667", "H 0.610 0.306 2.693", "H 0.983 1.610 1.903", "H -2.259 -0.036 2.230", "H -2.641 -1.141 1.219", "H -0.550 -1.379 2.325", "H 0.875 -1.752 1.822"], "saddle 2": ["F 0.145 1.625 2.106", "Si 0.666 1.442 0.504", "F 1.821 2.629 0.573", "F -0.624 2.412 0.028", "Si 1.859 -0.536 1.012", "Si 1.074 -2.449 -0.091", "Si 1.834 -1.018 3.306", "F 0.920 1.123 -1.179", "F -1.105 -0.177 0.423", "O -3.032 2.459 -1.306", "O -2.440 -0.152 -1.523", "O -0.405 -0.017 -3.257", "H 3.298 -0.389 0.621", "H 0.672 -2.171 -1.497", "H 2.121 -3.511 -0.143", "H -0.099 -3.041 0.609", "H 0.439 -1.252 3.772", "H 2.396 0.097 4.119", "H 2.616 -2.242 3.646", "H -1.770 -0.166 -2.264", "H -3.765 2.685 -0.711", "H -2.222 2.570 -0.768", "H -1.732 -0.183 -0.479", "H -2.806 0.774 -1.524", "H 0.161 0.382 -2.561", "H -0.021 -0.893 -3.415"], "intermediate 2": ["F -0.106 1.607 2.154", "Si 0.383 1.298 0.546", "F 1.733 2.331 0.708", "F -0.572 2.642 0.021", "Si 1.648 -0.653 1.160", "Si 0.718 -2.648 0.349", "Si 1.798 -0.960 3.479", "F 0.784 1.022 -1.137", "F -1.069 0.287 0.340", "O -2.290 2.704 -2.031", "O -2.348 0.167 -1.846", "O -0.226 -0.453 -3.116", "H 3.067 -0.665 0.671", "H 0.514 -2.612 -1.130", "H 1.542 -3.863 0.624", "H -0.620 -2.904 0.955", "H 0.444 -1.149 4.076", "H 2.403 0.223 4.160", "H 2.609 -2.142 3.896", "H -1.584 -0.154 -2.461", "H -3.102 3.167 -1.774", "H -1.670 2.802 -1.268", "H -1.923 0.133 -0.929", "H -2.436 1.183 -2.013", "H 0.299 0.026 -2.431", "H 0.003 -1.389 -3.002"], "saddle 3": ["F -1.814 1.102 -1.789", "Si -2.037 -0.552 -1.941", "F -2.422 -0.578 -0.307", "F -3.546 -0.505 -2.566", "Si 0.974 -1.115 -0.593", "Si 0.325 -2.441 1.239", "Si 2.957 -0.348 0.438", "F -1.849 -2.198 -1.885", "F -1.135 -0.507 -3.331", "O 0.640 2.145 -1.242", "O 0.084 2.729 1.119", "O -1.537 0.927 1.805", "H 1.608 -2.203 -1.442", "H 1.362 -3.344 1.836", "H -0.838 -3.337 0.956", "H -0.122 -1.587 2.388", "H 2.648 0.583 1.570", "H 3.824 0.456 -0.483", "H 3.886 -1.366 1.029", "H -0.597 1.988 1.415", "H 0.780 1.162 -1.147", "H 0.338 2.531 0.103", "H -0.371 3.589 1.158", "H -0.229 2.171 -1.688", "H -1.855 0.435 1.016", "H -1.074 0.261 2.341"], "the products' complex": ["F 1.224 -1.929 -1.219", "Si 0.323 -2.327 0.173", "F 1.233 -3.738 0.330", "F -0.873 -3.106 -0.705", "Si -1.305 2.107 0.050", "Si -2.451 0.789 -1.524", "Si -1.305 1.180 2.209", "F -0.409 -2.621 1.663", "F -0.472 -0.837 0.060", "O 1.698 -1.427 1.165", "O 1.747 0.472 -2.330", "O 2.674 0.788 0.216", "H -1.951 3.451 0.109", "H -3.268 -0.262 -0.867", "H -1.520 0.153 -2.490", "H -3.385 1.644 -2.311", "H 0.025 0.635 2.583", "H -1.647 2.231 3.209", "H -2.323 0.106 2.336", "H 2.392 0.809 -0.734", "H 1.410 -1.218 2.070", "H 2.079 -0.566 0.781", "H 0.948 0.985 -2.524", "H 1.422 -0.407 -2.039", "H 3.643 0.761 0.197", "H 0.093 2.330 -0.406"]}, "run_times": ["search by a learned potential (OrbMol-v2) plus a model of solvation (26 atoms): 731 s on 32 vCPUs (Intel Xeon).", "convergence of saddles, with the descents to their ends, by B3LYP-D4 in C-PCM water, in PySCF, 9 runs (26 atoms): 547 to 1,375 s each on 8 vCPUs (AMD EPYC, Intel Xeon).", "relaxation of the lowest candidates by B3LYP-D4 in C-PCM water, in PySCF, 5 runs (14 to 26 atoms): 75 to 654 s each on 8 vCPUs (AMD EPYC, Intel Xeon).", "vibrations by B3LYP-D4 in C-PCM water, in PySCF, 7 runs (26 atoms): 379 to 646 s each on 32 vCPUs (AMD EPYC, Intel Xeon).", "def2-TZVPD single points in PySCF, in four functionals in SMD water, and in ωB97M-V also in C-PCM and a vacuum, 16 runs (2 to 26 atoms): 11 to 1,502 s each on 4 vCPUs (AMD EPYC, Intel Xeon).", "search by a learned potential (OrbMol-v2) plus a model of solvation, 3 runs (11 to 14 atoms): 23 to 333 s each on 16 vCPUs (AMD EPYC).", "vibrations by B3LYP-D4 in C-PCM water, in PySCF (14 atoms): 191 s on 16 vCPUs (AMD EPYC).", "relaxation of the lowest candidates by B3LYP-D4 in C-PCM water, in PySCF, 4 runs (2 to 12 atoms): 12 to 105 s each on 4 vCPUs (AMD EPYC, Intel Xeon).", "vibrations by B3LYP-D4 in C-PCM water, in PySCF, 4 runs (2 to 12 atoms): 7 to 189 s each on 4 vCPUs (AMD EPYC).", "search by a learned potential (OrbMol-v2) plus a model of solvation, 2 runs (2 to 5 atoms): 11 to 22 s each on 4 vCPUs (AMD EPYC, Intel Xeon)."]}